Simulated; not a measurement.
{"formula": "Sr5Ti2N6", "space_group": "C2/c", "property": "self-trapping of a carrier as a small polaron", "of": {"carrier": "electron"}, "method": {"name": "r²SCAN supercell at one k-point, searched from several distortions in PBEsol, with the carrier's self-interaction avoided by taking its energy from an orbital of the distorted, neutral cell and its forces from a run with a twentieth of it, and corrected for the cell's size", "program": "VASP 6.6.1, with our DFT code for the permittivities, and pydefect 0.10.1 for the correction", "known_error": "In 34 cases in oxides and halides, of which only three were free holes, it agreed with measurement on whether a carrier traps itself."}, "notes": ["A starting distortion around a single atom was calculated for Ti and Sr, and for no other element.", "The remaining notes are on the crystal's structure and ground state.", "The gap in r²SCAN is typically 20 to 30% too narrow, by our tests."], "caution": "The crystal's structure or ground state is in some doubt; see the notes after the results.", "values": {"trapping_energy_eV": 0.0}, "structure": {"cell": {"a": 10.581, "b": 6.826, "c": 13.593, "beta": 101.83}, "sites": [["Sr", "4e", 0, 0.1426, 0.25], ["Sr", "8f", 0.0402, 0.2371, 0.0012], ["Sr", "8f", 0.1559, 0.3812, 0.7213], ["Ti", "8f", 0.224, 0.3905, 0.4285], ["N", "8f", 0.0555, 0.4847, 0.3761], ["N", "8f", 0.1479, 0.0261, 0.6444], ["N", "8f", 0.2121, 0.1044, 0.4266]], "relaxed_in": "r²SCAN", "starting_structure": "a calculated one from the Materials Project"}, "ground_state": {"method": "r²SCAN", "program": "our DFT code", "energy_above_hull_meV_per_atom": 35, "magnetic_order": "none"}, "notes_on_the_results": {"notes": ["The supercell has 78 atoms, and its images lie 10.6 Å apart. In that cell, at one mean-value k-point, away from Γ, VASP relaxed five starting distortions with PBEsol, and then with r²SCAN the two lowest that stayed localised and the likeliest that didn't. In r²SCAN, at that k-point, the undistorted cell's lowest empty orbital is 39% on Sr, 36% on Ti and 25% on N, counting only what lies within spheres about the atoms, which would miss much of it if it is s-like. The electron's level is the energy of the lowest empty orbital of the distorted, neutral cell.", "A localised electron is only metastable, and costs 0.01 eV more than a free one at the conduction-band bottom. So the trapping energy is given as 0, though that cost is within this method's error. Its level lies 0.45 eV below that edge, and the distortion costs 0.46 eV.", "40% of its orbital is on one Ti, with 39% on another Ti nearby. The first Ti's 4 bonds to N, of 1.90 to 1.96 Å, lengthen by between 0.02 and 0.06 Å.", "These energies already include pydefect's correction for the cell's small size, mostly for the ions' polarisation beyond it. It lowers the electron's energy by 0.21 eV and deepens its level by 0.43 eV, but those parts depend on the supercell, and only the totals belong to the crystal. The correction uses a high-frequency permittivity of 5.2 to 5.3 by axis, and a static permittivity of 15.0 to 19.2 by axis.", "The remaining notes are on the crystal's structure and ground state.", "The crystal lies 35 meV per atom above another structure of this formula, one built by analogy with a form of Ba₅Ti₂N₆, in space group P-1."]}, "run_times": {"this_property": ["Our DFT code, r²SCAN single point (26 atoms, 24 k-points): 22 s on 4 vCPUs (Intel Xeon).", "Our DFT code, r²SCAN DFPT Γ-point phonons, permittivity and Born charges with their ground state (26 atoms, 32 k-points, further k-points of its own for the field's response): 3.8 min on 16 vCPUs (Intel Xeon).", "pydefect, finite-size charge corrections, 6 runs: 4 to 8 s each on 4 vCPUs (AMD EPYC), summing to 40 s."]}}